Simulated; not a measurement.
{"formula": "BaCo(AsO4)2", "space_group": "R-3", "property": "refractive index and optical absorption", "method": {"name": "r²SCAN+U by independent particles, moved to HSE06's gap, without excitons, local fields, phonons or spin–orbit coupling", "program": "dft", "known_error": "We have no test on magnets, and in our tests on 54 other crystals with direct gaps over 1.2 eV, it missed the refractive index measured below the gap by 3% on average."}, "notes": ["In a magnet one shift for all transitions is crude, and those within an ion's own shell, which colour many such crystals, are missing.", "The onsets share the error of HSE06's gap. In our tests on 44 magnetic insulators of 3d metals, HSE06 missed the measured gap, mostly an edge of absorption, by 0.7 eV on average, and was usually too wide.", "The remaining notes are on the crystal's structure and ground state.", "In our tests on oxides, the gap in r²SCAN with a U missed measured ones by 0.5 eV on average, and was about as often too wide as too narrow.", "r²SCAN+U can choose the wrong magnetic order, or give one to a crystal that really has none."], "caution": "Some of these results are doubtful; see the notes after them.", "values": {"refractive_index_at_long_wavelengths": 2.11, "electronic_permittivity": 4.43, "refractive_index_at_589_nm": 2.25, "refractive_index_at_589_nm_by_polarisation": {"across c": 2.26, "along c": 2.23}, "birefringence_at_long_wavelengths": 0.03, "birefringence_at_589_nm": 0.036, "abbe_number": 7.7, "onset_of_direct_absorption_at_1_per_μm_eV": 2.87, "onset_above_band_gap_eV": 0.09, "onset_of_direct_absorption_at_10_per_μm_eV": 3.06, "direct_absorption_at_589_nm_per_μm": 0, "efficiency_of_an_ideal_solar_cell_0.5_μm_thick_by_direct_absorption_percent": 6.2}, "structure": {"cell": {"a": 4.839, "c": 23.159}, "sites": [["Ba", "3a", 0, 0, 0], ["Co", "3b", 0, 0, 0.5], ["As", "6c", 0, 0, 0.2324], ["O", "6c", 0, 0, 0.3046], ["O", "18f", 0.0044, 0.3143, 0.4529]], "relaxed_in": "r²SCAN+U (U = 2.3 eV on Co)", "starting_structure": "a calculated one from the Alexandria database"}, "ground_state": {"method": "r²SCAN+U", "program": "dft", "energy_above_hull_meV_per_atom": 89, "magnetic_order": "antiferromagnetic"}, "notes_on_the_results": {"notes": ["Every transition is moved up by 1.21 eV, which makes the least direct gap 2.79 eV, as in HSE06. That is also its band gap, to within 0.02 eV.", "The transition across r²SCAN+U's least direct gap is forbidden or nearly so: its Kane energy 2|p|²/m is under 0.01 eV. No transition at that point up to 3.0 eV higher has a mean Kane energy of 1 eV.", "Some polarisation reaches 1 per μm at 2.84 eV, and at 2.99 eV all of them do, a spread of 0.15 eV. By axis, it is first reached at 2.86 eV across c and 2.99 eV along c.", "Up to 10 eV, the mean ε₂, smoothed by 0.1 eV, has 5 peaks, of which the lowest in energy and the most prominent are 3.5 at 3.6 eV, 5.0 at 4.4 eV, 3.8 at 5.3 eV and 3.1 at 9.0 eV.", "Sunlight (AM1.5G) offers 3.3 mA/cm² above the band gap of 2.77 eV, of which a film 500 nm thick on a mirror, with no reflection at its front, absorbs 2.7. With only the radiative loss of a perfect absorber with that gap, a film's efficiency would be 6.2%.", "The order of its spins splits polarisations that the given structure makes alike, so the spread of the onsets is unsure, and the birefringence may owe something to that order."]}, "run_times": {"this_property": ["HSE06 single point with band energies (24 atoms, 30 k-points, bands at 7 k-points, spin-polarised): 2.4 min on 16 vCPUs (AMD EPYC).", "r²SCAN+U single point with independent-particle optics (24 atoms, 128 k-points, 194 bands, k·p interpolation between the k-points, spin-polarised): 2.3 min on 16 vCPUs (AMD EPYC).", "r²SCAN+U single point with independent-particle optics (24 atoms, 128 k-points, 1 k-point for the optics, 54 empty bands, spin-polarised): 72 s on 16 vCPUs (AMD EPYC).", "Together these used 94 vCPU-minutes."]}}